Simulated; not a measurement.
{"material": "amorphous Si₀.₇Sr₀.₃O₁.₂₄N₀.₃₁ on GaN", "family": "amorphous insulators on GaN and silicon carbide", "design": {"channel": "GaN", "host": "Si", "guest": "Sr", "share": 0.3, "nitrogen": 0.2}, "what": "one periodic stack of amorphous Si₀.₇Sr₀.₃O₁.₂₄N₀.₃₁ and GaN(0001), with two interfaces", "formula": "Ga120Sr14H18N136O65Si33", "method": "Quenched from the melt with the learned potential PET-MAD, and partly relaxed in r²SCAN with the channel's inner planes held. The barriers use this stack's line-up, HSE06 edges for the channel, and dielectric-dependent PBE0 edges for the vibrating glass. The channel is two mirrored halves, whose backs are capped with hydrogen and face each other across a gap.", "check_against_measurements": {"summary": "Barriers for holes were compared with 18 photoemission values from three groups, mostly of simple oxides on GaN. A change of insulator within one group's values was 0.63 eV off, against 1.03 eV for predicting no change, but among the metal oxides alone it was hardly better than predicting no change. Barriers for electrons failed the same check (1.6 eV off, no better than no change), and oxynitrides, the interface's own dipole and the other properties are unchecked.", "properties": {"barrier for holes": {"bar": "missed, with an error in a change of 0.63 eV, where 0.5 was allowed and predicting no change gives 1.03", "least_change_taken_as_resolved": "0.65 eV"}}, "failed": {"barrier for electrons": "an error in a change of 1.63 eV, against a bar of 0.50 and 1.60 for predicting no change"}}, "known_limit": "Against 12 measured cases on GaN and SiC, ten of this method's conduction edges were within about 0.8 eV, as often high as low. MgO's was about 3 eV too low, and that of an oxide of Al and Ti 1.5 eV too high. So a change in the barrier for electrons between insulators was no better than predicting none.", "caveats": ["By our own rule, a cell is partly crystallised if its cations' strongest Bragg peak is over half a perfect crystal's. Glassy ones have 0.15 to 0.4 of it, and some lie between.", "The hybrid's gaps of these glasses can miss those of real films by about 2 eV either way. Silica's is 9.9 eV against a measured 8.9 (Afanas'ev and Stesmans, 2000), and MgO's barriers on GaN are 2.3 eV for holes and 0.1 for electrons, against a measured 1.2 and 2.8 (Supardan and colleagues, 2019)."], "against_photoemission": "This very pair wasn't compared. In the check's SiO₂ on GaN, the barrier for holes is within 0.1 eV of the median of 2 series of measurements (whose values span 1.2 eV). Nitrogen moves the valence edge, and this design may miss by another amount.", "quench_ps": 13.8, "partly_crystallised": false, "strongest_bragg_peak_of_the_cations": 0.167, "barriers_ev": {"electrons": 2.548, "holes": 0.803}, "r2scan_gap_at_one_k_point_ev": 0.698, "largest_force_left_ev_angstrom": 0.099, "structure_from_learned_potential": {"lattice_angstrom": [[9.567, 5.524, 0.0], [-9.567, 5.524, 0.0], [0.0, 0.0, 47.795]], "sites_fractional": [["Ga", 0.0018, 0.4995, 0.5851], ["Ga", 0.1641, 0.8305, 0.588], ["Ga", 0.9922, 0.9985, 0.5877], ["Ga", 0.1714, 0.3415, 0.5852], ["Ga", 0.3369, 0.6687, 0.5874], ["Ga", 0.3233, 0.1692, 0.5878], ["Ga", 0.5007, 0.4969, 0.5863], ["Ga", 0.6668, 0.8314, 0.5875], ["Ga", 0.5062, 0.0062, 0.5875], ["Ga", 0.6716, 0.3348, 0.5844], ["Ga", 0.8368, 0.6658, 0.5871], ["Ga", 0.835, 0.1662, 0.5843], ["N", 0.1694, 0.6688, 0.5736], ["N", 0.3325, 0.0018, 0.577], ["N", 0.1586, 0.1661, 0.5732], ["N", 0.339, 0.5051, 0.5716], ["N", 0.5012, 0.8379, 0.5743], ["N", 0.4981, 0.3279, 0.5742], ["N", 0.6711, 0.6663, 0.5738], ["N", 0.8283, 0.9977, 0.5726], ["N", 0.6684, 0.1657, 0.5719], ["N", 0.8376, 0.5027, 0.5722], ["N", 0.002, 0.8366, 0.5744], ["N", 0.9994, 0.334, 0.5729], ["Ga", 0.1679, 0.6674, 0.5326], ["Ga", 0.3333, 0.0002, 0.5336], ["Ga", 0.1651, 0.1661, 0.5326], ["Ga", 0.3344, 0.5012, 0.5319], ["Ga", 0.5003, 0.8338, 0.5332], ["Ga", 0.4993, 0.3327, 0.5327], ["Ga", 0.6675, 0.6668, 0.5329], ["Ga", 0.8325, 0.999, 0.5322], ["Ga", 0.6666, 0.1659, 0.5317], ["Ga", 0.8343, 0.501, 0.5319], ["Ga", 0.0002, 0.8339, 0.5331], ["Ga", 0.0001, 0.3336, 0.5319], ["N", 0.0, 0.5, 0.5193], ["N", 0.1667, 0.8333, 0.5193], ["N", 0.0, 0.0, 0.5193], ["N", 0.1667, 0.3333, 0.5193], ["N", 0.3333, 0.6667, 0.5193], ["N", 0.3333, 0.1667, 0.5193], ["N", 0.5, 0.5, 0.5193], ["N", 0.6667, 0.8333, 0.5193], ["N", 0.5, 0.0, 0.5193], ["N", 0.6667, 0.3333, 0.5193], ["N", 0.8333, 0.6667, 0.5193], ["N", 0.8333, 0.1667, 0.5193], ["Ga", 0.0, 0.5, 0.4784], ["Ga", 0.1667, 0.8333, 0.4784], ["Ga", 0.0, 0.0, 0.4784], ["Ga", 0.1667, 0.3333, 0.4784], ["Ga", 0.3333, 0.6667, 0.4784], ["Ga", 0.3333, 0.1667, 0.4784], ["Ga", 0.5, 0.5, 0.4784], ["Ga", 0.6667, 0.8333, 0.4784], ["Ga", 0.5, 0.0, 0.4784], ["Ga", 0.6667, 0.3333, 0.4784], ["Ga", 0.8333, 0.6667, 0.4784], ["Ga", 0.8333, 0.1667, 0.4784], ["N", 0.1667, 0.6667, 0.465], ["N", 0.3333, 1.0, 0.465], ["N", 0.1667, 0.1667, 0.465], ["N", 0.3333, 0.5, 0.465], ["N", 0.5, 0.8333, 0.465], ["N", 0.5, 0.3333, 0.465], ["N", 0.6667, 0.6667, 0.465], ["N", 0.8333, 1.0, 0.465], ["N", 0.6667, 0.1667, 0.465], ["N", 0.8333, 0.5, 0.465], ["N", 0.0, 0.8333, 0.465], ["N", 1.0, 0.3333, 0.465], ["Ga", 0.1667, 0.6667, 0.424], ["Ga", 0.3333, 1.0, 0.424], ["Ga", 0.1667, 0.1667, 0.424], ["Ga", 0.3333, 0.5, 0.424], ["Ga", 0.5, 0.8333, 0.424], ["Ga", 0.5, 0.3333, 0.424], ["Ga", 0.6667, 0.6667, 0.424], ["Ga", 0.8333, 1.0, 0.424], ["Ga", 0.6667, 0.1667, 0.424], ["Ga", 0.8333, 0.5, 0.424], ["Ga", 0.0, 0.8333, 0.424], ["Ga", 1.0, 0.3333, 0.424], ["N", 0.0, 0.5, 0.4106], ["N", 0.1667, 0.8333, 0.4106], ["N", 0.0, 0.0, 0.4106], ["N", 0.1667, 0.3333, 0.4106], ["N", 0.3333, 0.6667, 0.4106], ["N", 0.3333, 0.1667, 0.4106], ["N", 0.5, 0.5, 0.4106], ["N", 0.6667, 0.8333, 0.4106], ["N", 0.5, 0.0, 0.4106], ["N", 0.6667, 0.3333, 0.4106], ["N", 0.8333, 0.6667, 0.4106], ["N", 0.8333, 0.1667, 0.4106], ["Ga", 0.0, 0.5, 0.3697], ["Ga", 0.1667, 0.8333, 0.3697], ["Ga", 0.0, 0.0, 0.3697], ["Ga", 0.1667, 0.3333, 0.3697], ["Ga", 0.3333, 0.6667, 0.3697], ["Ga", 0.3333, 0.1667, 0.3697], ["Ga", 0.5, 0.5, 0.3697], ["Ga", 0.6667, 0.8333, 0.3697], ["Ga", 0.5, 0.0, 0.3697], ["Ga", 0.6667, 0.3333, 0.3697], ["Ga", 0.8333, 0.6667, 0.3697], ["Ga", 0.8333, 0.1667, 0.3697], ["N", 0.1667, 0.6667, 0.3563], ["N", 0.3333, 1.0, 0.3563], ["N", 0.1667, 0.1667, 0.3563], ["N", 0.3333, 0.5, 0.3563], ["N", 0.5, 0.8333, 0.3563], ["N", 0.5, 0.3333, 0.3563], ["N", 0.6667, 0.6667, 0.3563], ["N", 0.8333, 1.0, 0.3563], ["N", 0.6667, 0.1667, 0.3563], ["N", 0.8333, 0.5, 0.3563], ["N", 0.0, 0.8333, 0.3563], ["N", 1.0, 0.3333, 0.3563], ["H", 0.3333, 1.0, 0.3349], ["H", 0.1667, 0.1667, 0.3349], ["H", 0.3333, 0.5, 0.3349], ["H", 0.5, 0.8333, 0.3349], ["H", 0.6667, 0.6667, 0.3349], ["H", 0.6667, 0.1667, 0.3349], ["H", 0.8333, 0.5, 0.3349], ["H", 0.0, 0.8333, 0.3349], ["H", 1.0, 0.3333, 0.3349], ["Ga", 0.9928, 0.487, 0.9997], ["Ga", 0.1629, 0.8229, 0.9972], ["Ga", 0.0073, 0.0021, 0.9996], ["Ga", 0.1665, 0.3335, 0.9999], ["Ga", 0.3283, 0.6659, 0.998], ["Ga", 0.3379, 0.1694, 0.9984], ["Ga", 0.5012, 0.5007, 0.0014], ["Ga", 0.6669, 0.8346, 0.0036], ["Ga", 0.5012, 0.9971, 0.0007], ["Ga", 0.6618, 0.3221, 0.9967], ["Ga", 0.8351, 0.669, 0.0028], ["Ga", 0.836, 0.1656, 0.0002], ["N", 0.1598, 0.6574, 0.0129], ["N", 0.3314, 0.9954, 0.011], ["N", 0.1718, 0.1685, 0.0138], ["N", 0.3339, 0.5027, 0.0127], ["N", 0.4973, 0.83, 0.0141], ["N", 0.5041, 0.3342, 0.0131], ["N", 0.6684, 0.6682, 0.0151], ["N", 0.838, 0.9983, 0.0134], ["N", 0.667, 0.1631, 0.014], ["N", 0.8273, 0.4948, 0.0113], ["N", 0.0039, 0.8332, 0.0138], ["N", 0.9996, 0.3273, 0.0152], ["Ga", 0.1657, 0.6655, 0.0537], ["Ga", 0.3324, 0.9994, 0.0532], ["Ga", 0.1677, 0.1674, 0.0541], ["Ga", 0.3329, 0.5006, 0.0538], ["Ga", 0.4987, 0.8326, 0.0547], ["Ga", 0.5009, 0.3329, 0.0538], ["Ga", 0.6668, 0.6665, 0.0554], ["Ga", 0.8352, 0.0009, 0.0544], ["Ga", 0.667, 0.1667, 0.0542], ["Ga", 0.8321, 0.498, 0.0535], ["Ga", 0.0016, 0.8343, 0.0543], ["Ga", 0.0003, 0.3324, 0.0549], ["N", 0.0, 0.5, 0.0677], ["N", 0.1667, 0.8333, 0.0677], ["N", 0.0, 0.0, 0.0677], ["N", 0.1667, 0.3333, 0.0677], ["N", 0.3333, 0.6667, 0.0677], ["N", 0.3333, 0.1667, 0.0677], ["N", 0.5, 0.5, 0.0677], ["N", 0.6667, 0.8333, 0.0677], ["N", 0.5, 0.0, 0.0677], ["N", 0.6667, 0.3333, 0.0677], ["N", 0.8333, 0.6667, 0.0677], ["N", 0.8333, 0.1667, 0.0677], ["Ga", 0.0, 0.5, 0.1087], ["Ga", 0.1667, 0.8333, 0.1087], ["Ga", 0.0, 0.0, 0.1087], ["Ga", 0.1667, 0.3333, 0.1087], ["Ga", 0.3333, 0.6667, 0.1087], ["Ga", 0.3333, 0.1667, 0.1087], ["Ga", 0.5, 0.5, 0.1087], ["Ga", 0.6667, 0.8333, 0.1087], ["Ga", 0.5, 0.0, 0.1087], ["Ga", 0.6667, 0.3333, 0.1087], ["Ga", 0.8333, 0.6667, 0.1087], ["Ga", 0.8333, 0.1667, 0.1087], ["N", 0.1667, 0.6667, 0.1221], ["N", 0.3333, 1.0, 0.1221], ["N", 0.1667, 0.1667, 0.1221], ["N", 0.3333, 0.5, 0.1221], ["N", 0.5, 0.8333, 0.1221], ["N", 0.5, 0.3333, 0.1221], ["N", 0.6667, 0.6667, 0.1221], ["N", 0.8333, 1.0, 0.1221], ["N", 0.6667, 0.1667, 0.1221], ["N", 0.8333, 0.5, 0.1221], ["N", 0.0, 0.8333, 0.1221], ["N", 1.0, 0.3333, 0.1221], ["Ga", 0.1667, 0.6667, 0.163], ["Ga", 0.3333, 1.0, 0.163], ["Ga", 0.1667, 0.1667, 0.163], ["Ga", 0.3333, 0.5, 0.163], ["Ga", 0.5, 0.8333, 0.163], ["Ga", 0.5, 0.3333, 0.163], ["Ga", 0.6667, 0.6667, 0.163], ["Ga", 0.8333, 1.0, 0.163], ["Ga", 0.6667, 0.1667, 0.163], ["Ga", 0.8333, 0.5, 0.163], ["Ga", 0.0, 0.8333, 0.163], ["Ga", 1.0, 0.3333, 0.163], ["N", 0.0, 0.5, 0.1764], ["N", 0.1667, 0.8333, 0.1764], ["N", 0.0, 0.0, 0.1764], ["N", 0.1667, 0.3333, 0.1764], ["N", 0.3333, 0.6667, 0.1764], ["N", 0.3333, 0.1667, 0.1764], ["N", 0.5, 0.5, 0.1764], ["N", 0.6667, 0.8333, 0.1764], ["N", 0.5, 0.0, 0.1764], ["N", 0.6667, 0.3333, 0.1764], ["N", 0.8333, 0.6667, 0.1764], ["N", 0.8333, 0.1667, 0.1764], ["Ga", 0.0, 0.5, 0.2174], ["Ga", 0.1667, 0.8333, 0.2174], ["Ga", 0.0, 0.0, 0.2174], ["Ga", 0.1667, 0.3333, 0.2174], ["Ga", 0.3333, 0.6667, 0.2174], ["Ga", 0.3333, 0.1667, 0.2174], ["Ga", 0.5, 0.5, 0.2174], ["Ga", 0.6667, 0.8333, 0.2174], ["Ga", 0.5, 0.0, 0.2174], ["Ga", 0.6667, 0.3333, 0.2174], ["Ga", 0.8333, 0.6667, 0.2174], ["Ga", 0.8333, 0.1667, 0.2174], ["N", 0.1667, 0.6667, 0.2307], ["N", 0.3333, 1.0, 0.2307], ["N", 0.1667, 0.1667, 0.2307], ["N", 0.3333, 0.5, 0.2307], ["N", 0.5, 0.8333, 0.2307], ["N", 0.5, 0.3333, 0.2307], ["N", 0.6667, 0.6667, 0.2307], ["N", 0.8333, 1.0, 0.2307], ["N", 0.6667, 0.1667, 0.2307], ["N", 0.8333, 0.5, 0.2307], ["N", 0.0, 0.8333, 0.2307], ["N", 1.0, 0.3333, 0.2307], ["H", 0.3333, 1.0, 0.2521], ["H", 0.1667, 0.1667, 0.2521], ["H", 0.3333, 0.5, 0.2521], ["H", 0.5, 0.8333, 0.2521], ["H", 0.6667, 0.6667, 0.2521], ["H", 0.6667, 0.1667, 0.2521], ["H", 0.8333, 0.5, 0.2521], ["H", 0.0, 0.8333, 0.2521], ["H", 1.0, 0.3333, 0.2521], ["Si", 0.2002, 0.7082, 0.9369], ["Si", 0.7774, 0.3992, 0.8486], ["O", 0.3015, 0.7903, 0.7657], ["O", 0.6033, 0.4157, 0.6681], ["O", 0.9008, 0.2583, 0.7866], ["N", 0.9971, 0.986, 0.7131], ["O", 0.2832, 0.426, 0.7381], ["O", 0.4168, 0.9042, 0.7078], ["O", 0.6792, 0.107, 0.9152], ["O", 0.0051, 0.1035, 0.88], ["Si", 0.494, 0.2302, 0.8783], ["Si", 0.6699, 0.134, 0.9473], ["O", 0.5635, 0.7922, 0.7663], ["Sr", 0.1442, 0.572, 0.8753], ["O", 0.8525, 0.3096, 0.8381], ["O", 0.1107, 0.3984, 0.8198], ["Si", 0.4959, 0.8219, 0.9473], ["O", 0.5216, 0.8084, 0.9153], ["O", 0.7802, 0.989, 0.6691], ["O", 0.9675, 0.912, 0.8452], ["O", 0.6999, 0.8295, 0.7199], ["Si", 0.3856, 0.0285, 0.7158], ["O", 0.2464, 0.7968, 0.9071], ["N", 0.0931, 0.861, 0.7545], ["O", 0.5491, 0.5671, 0.7474], ["O", 0.2665, 0.1632, 0.6257], ["O", 0.6979, 0.4269, 0.8228], ["Si", 0.2034, 0.2526, 0.6437], ["O", 0.6475, 0.7267, 0.8131], ["O", 0.8334, 0.7241, 0.9632], ["N", 0.3422, 0.2076, 0.9594], ["Si", 0.8651, 0.9377, 0.7347], ["O", 0.9768, 0.62, 0.671], ["O", 0.0376, 0.5188, 0.7177], ["O", 0.4777, 0.8487, 0.8125], ["N", 0.4998, 0.509, 0.6247], ["O", 0.4445, 0.1595, 0.9105], ["Si", 0.0113, 0.8467, 0.9477], ["O", 0.6302, 0.7955, 0.6255], ["N", 0.0456, 0.0096, 0.9599], ["Sr", 0.2879, 0.6469, 0.7189], ["Si", 0.0089, 0.6508, 0.6382], ["O", 0.6689, 0.3112, 0.8741], ["O", 0.3567, 0.5725, 0.8438], ["O", 0.9841, 0.2611, 0.9181], ["O", 0.3318, 0.3318, 0.6673], ["Sr", 0.8058, 0.968, 0.916], ["O", 0.2146, 0.6579, 0.8143], ["O", 0.5699, 0.4103, 0.9241], ["Si", 0.9516, 0.2726, 0.8193], ["O", 0.1886, 0.5033, 0.6732], ["O", 0.2204, 0.9567, 0.7017], ["N", 0.0555, 0.1666, 0.6613], ["Si", 0.9348, 0.5616, 0.704], ["N", 0.1144, 0.7797, 0.9583], ["Sr", 0.8576, 0.7008, 0.8216], ["Sr", 0.8139, 0.5405, 0.9124], ["O", 0.1873, 0.192, 0.9157], ["Sr", 0.0962, 0.2882, 0.7072], ["Si", 0.0952, 0.2466, 0.8975], ["Si", 0.2618, 0.5365, 0.8171], ["O", 0.86, 0.077, 0.7451], ["O", 0.687, 0.6893, 0.918], ["Si", 0.1926, 0.5109, 0.6402], ["O", 0.5414, 0.5473, 0.9642], ["O", 0.8979, 0.5471, 0.8615], ["N", 0.3349, 0.7159, 0.9596], ["Si", 0.3904, 0.4551, 0.7631], ["Sr", 0.7917, 0.7754, 0.6713], ["N", 0.8232, 0.8052, 0.7594], ["Si", 0.6375, 0.3121, 0.6873], ["Sr", 0.327, 0.0093, 0.6533], ["O", 0.9444, 0.4013, 0.965], ["O", 0.8241, 0.1539, 0.626], ["O", 0.6387, 0.8115, 0.9623], ["Sr", 0.1841, 0.9764, 0.8862], ["N", 0.6201, 0.2503, 0.9588], ["N", 0.1489, 0.3167, 0.9605], ["Si", 0.0718, 0.8899, 0.719], ["Si", 0.6992, 0.1924, 0.6357], ["O", 0.7965, 0.1254, 0.9629], ["N", 0.9348, 0.7089, 0.717], ["Si", 0.9011, 0.0702, 0.6466], ["Si", 0.9199, 0.721, 0.754], ["Si", 0.4934, 0.6557, 0.6361], ["O", 0.8733, 0.6471, 0.6246], ["O", 0.7299, 0.332, 0.6199], ["Si", 0.1802, 0.1821, 0.9503], ["O", 0.42, 0.0876, 0.8604], ["N", 0.1819, 0.3683, 0.6234], ["Si", 0.4921, 0.2607, 0.9392], ["O", 0.9791, 0.827, 0.915], ["O", 0.9522, 0.1347, 0.8286], ["Sr", 0.6533, 0.3486, 0.7715], ["O", 0.1443, 0.8014, 0.6283], ["O", 0.7506, 0.952, 0.8636], ["N", 0.4969, 0.1769, 0.7002], ["O", 0.3447, 0.5286, 0.789], ["Si", 0.487, 0.4539, 0.658], ["O", 0.1937, 0.3862, 0.8821], ["O", 0.3622, 0.0455, 0.7492], ["O", 0.9179, 0.9671, 0.6238], ["Si", 0.6491, 0.7319, 0.7497], ["Si", 0.6098, 0.8349, 0.7998], ["Sr", 0.4837, 0.4536, 0.8273], ["Si", 0.6711, 0.6818, 0.9507], ["Si", 0.3253, 0.8042, 0.8003], ["O", 0.6738, 0.1452, 0.7551], ["Si", 0.0516, 0.385, 0.9434], ["O", 0.4305, 0.3517, 0.7783], ["O", 0.7308, 0.9973, 0.7952], ["O", 0.71, 0.2322, 0.6688], ["Sr", 0.665, 0.0404, 0.7067], ["Sr", 0.5395, 0.9631, 0.8774], ["O", 0.4463, 0.3415, 0.8705], ["Si", 0.2515, 0.9122, 0.7674], ["O", 0.0509, 0.5312, 0.626], ["O", 0.7705, 0.4262, 0.7061], ["N", 0.343, 0.6567, 0.6276], ["O", 0.2758, 0.923, 0.8016], ["Si", 0.7826, 0.1171, 0.7713], ["O", 0.5187, 0.6142, 0.6696], ["O", 0.531, 0.9786, 0.9601], ["N", 0.1151, 0.5387, 0.9259], ["Si", 0.9075, 0.0134, 0.8527], ["O", 0.8627, 0.5894, 0.7735], ["O", 0.5449, 0.0608, 0.6266], ["Sr", 0.4299, 0.5027, 0.9055]]}, "structure_after_r2scan": {"lattice_angstrom": [[9.567, 5.524, 0.0], [-9.567, 5.524, 0.0], [0.0, 0.0, 47.795]], "sites_fractional": [["Ga", 0.0012, 0.5002, 0.5853], ["Ga", 0.1635, 0.831, 0.5882], ["Ga", 0.9911, 0.9989, 0.5881], ["Ga", 0.1713, 0.3422, 0.5856], ["Ga", 0.3361, 0.6694, 0.5878], ["Ga", 0.3232, 0.1702, 0.5881], ["Ga", 0.5001, 0.4984, 0.5866], ["Ga", 0.6663, 0.8326, 0.5879], ["Ga", 0.5062, 0.007, 0.5878], ["Ga", 0.671, 0.3359, 0.5846], ["Ga", 0.836, 0.6665, 0.5874], ["Ga", 0.8349, 0.1673, 0.5846], ["N", 0.1686, 0.6691, 0.5736], ["N", 0.3323, 0.0025, 0.5771], ["N", 0.1583, 0.1665, 0.5734], ["N", 0.3387, 0.5062, 0.5718], ["N", 0.5006, 0.8384, 0.5744], ["N", 0.4978, 0.3293, 0.5742], ["N", 0.671, 0.6678, 0.5739], ["N", 0.8276, 0.9988, 0.5728], ["N", 0.6685, 0.1669, 0.5721], ["N", 0.8374, 0.5034, 0.5724], ["N", 0.0015, 0.8375, 0.5745], ["N", 0.9992, 0.335, 0.573], ["Ga", 0.1679, 0.6674, 0.5327], ["Ga", 0.3333, 0.0003, 0.5338], ["Ga", 0.1649, 0.1663, 0.5328], ["Ga", 0.3344, 0.5013, 0.5321], ["Ga", 0.5002, 0.8338, 0.5333], ["Ga", 0.4992, 0.3329, 0.5329], ["Ga", 0.6676, 0.6671, 0.5331], ["Ga", 0.8323, 0.9991, 0.5323], ["Ga", 0.6667, 0.166, 0.5319], ["Ga", 0.8343, 0.5012, 0.532], ["Ga", 0.0001, 0.8341, 0.5333], ["Ga", 0.0001, 0.3337, 0.5321], ["N", 0.0, 0.5, 0.5193], ["N", 0.1667, 0.8333, 0.5193], ["N", 0.0, 0.0, 0.5193], ["N", 0.1667, 0.3333, 0.5193], ["N", 0.3333, 0.6667, 0.5193], ["N", 0.3333, 0.1667, 0.5193], ["N", 0.5, 0.5, 0.5193], ["N", 0.6667, 0.8333, 0.5193], ["N", 0.5, 0.0, 0.5193], ["N", 0.6667, 0.3333, 0.5193], ["N", 0.8333, 0.6667, 0.5193], ["N", 0.8333, 0.1667, 0.5193], ["Ga", 0.0, 0.5, 0.4784], ["Ga", 0.1667, 0.8333, 0.4784], ["Ga", 0.0, 0.0, 0.4784], ["Ga", 0.1667, 0.3333, 0.4784], ["Ga", 0.3333, 0.6667, 0.4784], ["Ga", 0.3333, 0.1667, 0.4784], ["Ga", 0.5, 0.5, 0.4784], ["Ga", 0.6667, 0.8333, 0.4784], ["Ga", 0.5, 0.0, 0.4784], ["Ga", 0.6667, 0.3333, 0.4784], ["Ga", 0.8333, 0.6667, 0.4784], ["Ga", 0.8333, 0.1667, 0.4784], ["N", 0.1667, 0.6667, 0.465], ["N", 0.3333, 1.0, 0.465], ["N", 0.1667, 0.1667, 0.465], ["N", 0.3333, 0.5, 0.465], ["N", 0.5, 0.8333, 0.465], ["N", 0.5, 0.3333, 0.465], ["N", 0.6667, 0.6667, 0.465], ["N", 0.8333, 1.0, 0.465], ["N", 0.6667, 0.1667, 0.465], ["N", 0.8333, 0.5, 0.465], ["N", 0.0, 0.8333, 0.465], ["N", 1.0, 0.3333, 0.465], ["Ga", 0.1667, 0.6667, 0.424], ["Ga", 0.3333, 1.0, 0.424], ["Ga", 0.1667, 0.1667, 0.424], ["Ga", 0.3333, 0.5, 0.424], ["Ga", 0.5, 0.8333, 0.424], ["Ga", 0.5, 0.3333, 0.424], ["Ga", 0.6667, 0.6667, 0.424], ["Ga", 0.8333, 1.0, 0.424], ["Ga", 0.6667, 0.1667, 0.424], ["Ga", 0.8333, 0.5, 0.424], ["Ga", 0.0, 0.8333, 0.424], ["Ga", 1.0, 0.3333, 0.424], ["N", 0.0, 0.5, 0.4106], ["N", 0.1667, 0.8333, 0.4106], ["N", 0.0, 0.0, 0.4106], ["N", 0.1667, 0.3333, 0.4106], ["N", 0.3333, 0.6667, 0.4106], ["N", 0.3333, 0.1667, 0.4106], ["N", 0.5, 0.5, 0.4106], ["N", 0.6667, 0.8333, 0.4106], ["N", 0.5, 0.0, 0.4106], ["N", 0.6667, 0.3333, 0.4106], ["N", 0.8333, 0.6667, 0.4106], ["N", 0.8333, 0.1667, 0.4106], ["Ga", 0.0, 0.5, 0.3697], ["Ga", 0.1667, 0.8333, 0.3697], ["Ga", 0.0, 0.0, 0.3697], ["Ga", 0.1667, 0.3333, 0.3697], ["Ga", 0.3333, 0.6667, 0.3697], ["Ga", 0.3333, 0.1667, 0.3697], ["Ga", 0.5, 0.5, 0.3697], ["Ga", 0.6667, 0.8333, 0.3697], ["Ga", 0.5, 0.0, 0.3697], ["Ga", 0.6667, 0.3333, 0.3697], ["Ga", 0.8333, 0.6667, 0.3697], ["Ga", 0.8333, 0.1667, 0.3697], ["N", 0.1667, 0.6667, 0.3563], ["N", 0.3333, 1.0, 0.3563], ["N", 0.1667, 0.1667, 0.3563], ["N", 0.3333, 0.5, 0.3563], ["N", 0.5, 0.8333, 0.3563], ["N", 0.5, 0.3333, 0.3563], ["N", 0.6667, 0.6667, 0.3563], ["N", 0.8333, 1.0, 0.3563], ["N", 0.6667, 0.1667, 0.3563], ["N", 0.8333, 0.5, 0.3563], ["N", 0.0, 0.8333, 0.3563], ["N", 1.0, 0.3333, 0.3563], ["H", 0.3333, 1.0, 0.3349], ["H", 0.1667, 0.1667, 0.3349], ["H", 0.3333, 0.5, 0.3349], ["H", 0.5, 0.8333, 0.3349], ["H", 0.6667, 0.6667, 0.3349], ["H", 0.6667, 0.1667, 0.3349], ["H", 0.8333, 0.5, 0.3349], ["H", 0.0, 0.8333, 0.3349], ["H", 1.0, 0.3333, 0.3349], ["Ga", 0.9918, 0.488, 0.0001], ["Ga", 0.161, 0.8236, 0.9974], ["Ga", 0.0066, 0.0038, 0.9997], ["Ga", 0.1651, 0.3348, 0.0001], ["Ga", 0.3268, 0.6669, 0.9979], ["Ga", 0.3367, 0.1712, 0.9985], ["Ga", 0.5003, 0.5017, 0.0015], ["Ga", 0.6656, 0.8355, 0.0034], ["Ga", 0.4998, 0.9981, 0.0008], ["Ga", 0.6599, 0.3224, 0.997], ["Ga", 0.8342, 0.6707, 0.0028], ["Ga", 0.8347, 0.167, 0.0001], ["N", 0.1591, 0.6587, 0.0129], ["N", 0.3304, 0.9966, 0.0111], ["N", 0.1707, 0.1697, 0.0139], ["N", 0.3333, 0.5039, 0.0127], ["N", 0.4963, 0.8309, 0.014], ["N", 0.5032, 0.3353, 0.0133], ["N", 0.6679, 0.6698, 0.0151], ["N", 0.8367, 0.9994, 0.0132], ["N", 0.6657, 0.1637, 0.0141], ["N", 0.8265, 0.4964, 0.0114], ["N", 0.0028, 0.8348, 0.0139], ["N", 0.9984, 0.3279, 0.0154], ["Ga", 0.1657, 0.6656, 0.0537], ["Ga", 0.3323, 0.9996, 0.0531], ["Ga", 0.1676, 0.1676, 0.0541], ["Ga", 0.3327, 0.5008, 0.0537], ["Ga", 0.4985, 0.8327, 0.0546], ["Ga", 0.5008, 0.3331, 0.0538], ["Ga", 0.6667, 0.6668, 0.0553], ["Ga", 0.835, 0.001, 0.0542], ["Ga", 0.6668, 0.1668, 0.0543], ["Ga", 0.8318, 0.4983, 0.0535], ["Ga", 0.0015, 0.8345, 0.0543], ["Ga", 0.0001, 0.3324, 0.0549], ["N", 0.0, 0.5, 0.0677], ["N", 0.1667, 0.8333, 0.0677], ["N", 0.0, 0.0, 0.0677], ["N", 0.1667, 0.3333, 0.0677], ["N", 0.3333, 0.6667, 0.0677], ["N", 0.3333, 0.1667, 0.0677], ["N", 0.5, 0.5, 0.0677], ["N", 0.6667, 0.8333, 0.0677], ["N", 0.5, 0.0, 0.0677], ["N", 0.6667, 0.3333, 0.0677], ["N", 0.8333, 0.6667, 0.0677], ["N", 0.8333, 0.1667, 0.0677], ["Ga", 0.0, 0.5, 0.1087], ["Ga", 0.1667, 0.8333, 0.1087], ["Ga", 0.0, 0.0, 0.1087], ["Ga", 0.1667, 0.3333, 0.1087], ["Ga", 0.3333, 0.6667, 0.1087], ["Ga", 0.3333, 0.1667, 0.1087], ["Ga", 0.5, 0.5, 0.1087], ["Ga", 0.6667, 0.8333, 0.1087], ["Ga", 0.5, 0.0, 0.1087], ["Ga", 0.6667, 0.3333, 0.1087], ["Ga", 0.8333, 0.6667, 0.1087], ["Ga", 0.8333, 0.1667, 0.1087], ["N", 0.1667, 0.6667, 0.1221], ["N", 0.3333, 1.0, 0.1221], ["N", 0.1667, 0.1667, 0.1221], ["N", 0.3333, 0.5, 0.1221], ["N", 0.5, 0.8333, 0.1221], ["N", 0.5, 0.3333, 0.1221], ["N", 0.6667, 0.6667, 0.1221], ["N", 0.8333, 1.0, 0.1221], ["N", 0.6667, 0.1667, 0.1221], ["N", 0.8333, 0.5, 0.1221], ["N", 0.0, 0.8333, 0.1221], ["N", 1.0, 0.3333, 0.1221], ["Ga", 0.1667, 0.6667, 0.163], ["Ga", 0.3333, 1.0, 0.163], ["Ga", 0.1667, 0.1667, 0.163], ["Ga", 0.3333, 0.5, 0.163], ["Ga", 0.5, 0.8333, 0.163], ["Ga", 0.5, 0.3333, 0.163], ["Ga", 0.6667, 0.6667, 0.163], ["Ga", 0.8333, 1.0, 0.163], ["Ga", 0.6667, 0.1667, 0.163], ["Ga", 0.8333, 0.5, 0.163], ["Ga", 0.0, 0.8333, 0.163], ["Ga", 1.0, 0.3333, 0.163], ["N", 0.0, 0.5, 0.1764], ["N", 0.1667, 0.8333, 0.1764], ["N", 0.0, 0.0, 0.1764], ["N", 0.1667, 0.3333, 0.1764], ["N", 0.3333, 0.6667, 0.1764], ["N", 0.3333, 0.1667, 0.1764], ["N", 0.5, 0.5, 0.1764], ["N", 0.6667, 0.8333, 0.1764], ["N", 0.5, 0.0, 0.1764], ["N", 0.6667, 0.3333, 0.1764], ["N", 0.8333, 0.6667, 0.1764], ["N", 0.8333, 0.1667, 0.1764], ["Ga", 0.0, 0.5, 0.2174], ["Ga", 0.1667, 0.8333, 0.2174], ["Ga", 0.0, 0.0, 0.2174], ["Ga", 0.1667, 0.3333, 0.2174], ["Ga", 0.3333, 0.6667, 0.2174], ["Ga", 0.3333, 0.1667, 0.2174], ["Ga", 0.5, 0.5, 0.2174], ["Ga", 0.6667, 0.8333, 0.2174], ["Ga", 0.5, 0.0, 0.2174], ["Ga", 0.6667, 0.3333, 0.2174], ["Ga", 0.8333, 0.6667, 0.2174], ["Ga", 0.8333, 0.1667, 0.2174], ["N", 0.1667, 0.6667, 0.2307], ["N", 0.3333, 1.0, 0.2307], ["N", 0.1667, 0.1667, 0.2307], ["N", 0.3333, 0.5, 0.2307], ["N", 0.5, 0.8333, 0.2307], ["N", 0.5, 0.3333, 0.2307], ["N", 0.6667, 0.6667, 0.2307], ["N", 0.8333, 1.0, 0.2307], ["N", 0.6667, 0.1667, 0.2307], ["N", 0.8333, 0.5, 0.2307], ["N", 0.0, 0.8333, 0.2307], ["N", 1.0, 0.3333, 0.2307], ["H", 0.3333, 1.0, 0.2521], ["H", 0.1667, 0.1667, 0.2521], ["H", 0.3333, 0.5, 0.2521], ["H", 0.5, 0.8333, 0.2521], ["H", 0.6667, 0.6667, 0.2521], ["H", 0.6667, 0.1667, 0.2521], ["H", 0.8333, 0.5, 0.2521], ["H", 0.0, 0.8333, 0.2521], ["H", 1.0, 0.3333, 0.2521], ["Si", 0.1946, 0.7087, 0.9368], ["Si", 0.7718, 0.4023, 0.849], ["O", 0.2963, 0.7971, 0.7655], ["O", 0.6032, 0.4219, 0.6688], ["O", 0.8967, 0.2624, 0.7872], ["N", 0.9882, 0.9865, 0.7127], ["O", 0.2711, 0.422, 0.7384], ["O", 0.4111, 0.9098, 0.7077], ["O", 0.6748, 0.1073, 0.9152], ["O", 0.0057, 0.1042, 0.8805], ["Si", 0.4896, 0.2325, 0.8785], ["Si", 0.6647, 0.1336, 0.9474], ["O", 0.5579, 0.7987, 0.7665], ["Sr", 0.1397, 0.5755, 0.8751], ["O", 0.845, 0.3107, 0.8388], ["O", 0.1037, 0.4102, 0.8209], ["Si", 0.491, 0.822, 0.9469], ["O", 0.5188, 0.8108, 0.9149], ["O", 0.7807, 0.9987, 0.6693], ["O", 0.9652, 0.9162, 0.845], ["O", 0.6926, 0.8367, 0.7197], ["Si", 0.38, 0.034, 0.716], ["O", 0.2416, 0.7983, 0.9073], ["N", 0.0853, 0.8656, 0.7545], ["O", 0.5352, 0.5746, 0.7458], ["O", 0.2713, 0.1679, 0.626], ["O", 0.6916, 0.43, 0.8234], ["Si", 0.2046, 0.2549, 0.6439], ["O", 0.6394, 0.7291, 0.8132], ["O", 0.8317, 0.7277, 0.9634], ["N", 0.3408, 0.2121, 0.9598], ["Si", 0.8581, 0.9406, 0.7346], ["O", 0.9788, 0.6239, 0.6711], ["O", 0.0356, 0.5244, 0.7184], ["O", 0.4764, 0.8603, 0.8122], ["N", 0.501, 0.5138, 0.625], ["O", 0.4405, 0.1633, 0.9107], ["Si", 0.0101, 0.8503, 0.9477], ["O", 0.6284, 0.7997, 0.6258], ["N", 0.0449, 0.0131, 0.96], ["Sr", 0.2833, 0.6478, 0.7193], ["Si", 0.008, 0.6522, 0.6384], ["O", 0.6647, 0.3138, 0.8747], ["O", 0.3527, 0.5779, 0.8435], ["O", 0.9814, 0.2609, 0.9183], ["O", 0.3323, 0.3356, 0.6675], ["Sr", 0.8043, 0.9716, 0.9162], ["O", 0.2139, 0.6681, 0.8144], ["O", 0.5704, 0.4146, 0.9245], ["Si", 0.9476, 0.279, 0.8199], ["O", 0.1847, 0.503, 0.6734], ["O", 0.2151, 0.9625, 0.7018], ["N", 0.0575, 0.1649, 0.6615], ["Si", 0.9332, 0.5663, 0.7042], ["N", 0.1112, 0.7814, 0.9587], ["Sr", 0.8496, 0.7029, 0.8217], ["Sr", 0.8156, 0.5444, 0.913], ["O", 0.1887, 0.1985, 0.9158], ["Sr", 0.089, 0.2821, 0.7074], ["Si", 0.0938, 0.2494, 0.8975], ["Si", 0.2572, 0.5439, 0.8169], ["O", 0.8582, 0.0816, 0.7457], ["O", 0.6854, 0.692, 0.9179], ["Si", 0.1905, 0.5116, 0.6405], ["O", 0.5419, 0.5496, 0.9646], ["O", 0.8924, 0.5506, 0.8619], ["N", 0.3302, 0.7141, 0.9592], ["Si", 0.3833, 0.4588, 0.7627], ["Sr", 0.7905, 0.7839, 0.6718], ["N", 0.8137, 0.8061, 0.7589], ["Si", 0.6353, 0.3163, 0.6876], ["Sr", 0.326, 0.0093, 0.6539], ["O", 0.942, 0.4009, 0.9657], ["O", 0.8256, 0.1603, 0.6263], ["O", 0.6341, 0.8116, 0.9622], ["Sr", 0.1785, 0.9795, 0.8854], ["N", 0.6151, 0.2494, 0.9592], ["N", 0.1456, 0.319, 0.9607], ["Si", 0.0657, 0.8932, 0.7188], ["Si", 0.6973, 0.1944, 0.636], ["O", 0.7914, 0.1252, 0.9631], ["N", 0.9301, 0.7117, 0.7168], ["Si", 0.9023, 0.0756, 0.6467], ["Si", 0.9122, 0.7238, 0.7538], ["Si", 0.492, 0.6589, 0.6363], ["O", 0.8725, 0.6487, 0.6247], ["O", 0.7232, 0.3331, 0.6205], ["Si", 0.1792, 0.1862, 0.9502], ["O", 0.4156, 0.09, 0.8605], ["N", 0.1804, 0.3694, 0.6238], ["Si", 0.4903, 0.2641, 0.9393], ["O", 0.9768, 0.8306, 0.9151], ["O", 0.9549, 0.1453, 0.8298], ["Sr", 0.6502, 0.3509, 0.7724], ["O", 0.1436, 0.8029, 0.6285], ["O", 0.7509, 0.9583, 0.8639], ["N", 0.4945, 0.1839, 0.7012], ["O", 0.3357, 0.5315, 0.7886], ["Si", 0.4866, 0.4587, 0.6583], ["O", 0.1909, 0.3909, 0.8823], ["O", 0.3554, 0.0509, 0.7492], ["O", 0.9155, 0.9696, 0.6239], ["Si", 0.6407, 0.7374, 0.7492], ["Si", 0.6057, 0.84, 0.7998], ["Sr", 0.475, 0.4552, 0.8273], ["Si", 0.6691, 0.684, 0.9506], ["Si", 0.3233, 0.8137, 0.8], ["O", 0.6691, 0.1463, 0.7561], ["Si", 0.0472, 0.3864, 0.9433], ["O", 0.4308, 0.3614, 0.7782], ["O", 0.7321, 0.0006, 0.7957], ["O", 0.7048, 0.2332, 0.669], ["Sr", 0.6598, 0.0462, 0.7075], ["Sr", 0.5373, 0.9663, 0.8769], ["O", 0.4424, 0.3445, 0.8708], ["Si", 0.2439, 0.9171, 0.7673], ["O", 0.0487, 0.5316, 0.6262], ["O", 0.77, 0.4288, 0.7061], ["N", 0.3407, 0.6585, 0.628], ["O", 0.271, 0.9301, 0.8014], ["Si", 0.7804, 0.1206, 0.7719], ["O", 0.5161, 0.6184, 0.6698], ["O", 0.5267, 0.9779, 0.9603], ["N", 0.1042, 0.5394, 0.9257], ["Si", 0.9072, 0.019, 0.8528], ["O", 0.8556, 0.5927, 0.7734], ["O", 0.5444, 0.0606, 0.6268], ["Sr", 0.429, 0.5065, 0.905]]}, "definitions": "The barrier for holes is the channel's valence edge less the insulator's, and that for electrons is the insulator's conduction edge less the channel's. By our own rule, the glass's valence edge passes over one filled level for every 20 anions, which in oxides usually puts it 0.2 to 0.7 eV under the highest, and with nitrogen can put it further. Its conduction edge passes over up to as many empty levels that are spread over fewer than ten atoms.", "run_times": ["r²SCAN and HSE06 on the channel's crystal (4 atoms): 11 s on 16 vCPUs (Intel Xeon).", "melt, quench and vibrations of the glass with PET-MAD, 6 runs (117 atoms): 1,943 to 2,346 s each on 4 vCPUs (AMD EPYC).", "r²SCAN relaxation of the glass in the DFT code, 6 runs (117 atoms): 270 to 652 s each on 16 vCPUs (AMD EPYC, Intel Xeon).", "levels of the glass in the DFT code, once with HSE06 and twice with dielectric-dependent PBE0, 6 runs (117 atoms): 281 to 407 s each on 16 vCPUs (Intel Xeon).", "melt and quench of the insulator on the channel with PET-MAD, 10 runs (296 atoms): 750 to 1,705 s each on 16 vCPUs (AMD EPYC, Intel Xeon).", "r²SCAN relaxation of the stack in the DFT code, 10 runs (386 atoms): 484 to 1,129 s each on 16 vCPUs (Intel Xeon)."]}